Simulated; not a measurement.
{"formula": "BaAg4In4", "space_group": "P4_2/nmc", "property": "electric field gradients and quadrupole couplings", "method": {"name": "r²SCAN", "program": "dft", "known_error": "In our tests on 74 crystals, 83 quadrupole couplings of various elements lay typically 10% from the measured ones, and within 25% four times in five, though small ones can be far off."}, "notes": ["The gradients are for atoms at rest. Vzz is the tensor's principal value of largest size. A coupling is the size of eQVzz/h, for the isotope's tabulated quadrupole moment Q (Stone, IAEA, INDC(NDS)-0833, 2021).", "Spin–orbit coupling is left out, which can move the gradients at and beside In. In our tests it moved some heavy elements' by next to nothing, and Bi's in Bi₂Se₃ by over half."], "caution": "Some of these results are doubtful; see the notes after them.", "values": {"sites": {"Ba": {"Vzz_1e21_V_per_m2": -1.84, "asymmetry": 0.0, "isotope": "137Ba", "quadrupole_coupling_size_MHz": 10.5, "highest_NQR_line_MHz": 5.26}, "Ag": {"Vzz_1e21_V_per_m2": -3.9, "asymmetry": 0.31}, "In": {"Vzz_1e21_V_per_m2": 3.91, "asymmetry": 0.41, "Vzz_axis": "at right angles to c", "isotope": "115In", "quadrupole_coupling_size_MHz": 72.9, "highest_NQR_line_MHz": 12.0}}}, "structure": {"origin_choice": 2, "cell": {"a": 6.796, "c": 9.572}, "sites": [["Ba", "2a", 0.75, 0.25, 0.75], ["Ag", "8g", 0.25, 0.0458, 0.5667], ["In", "8g", 0.25, 0.0177, 0.8605]], "relaxed_in": "r²SCAN", "starting_structure": "a calculated one from the Alexandria database"}, "ground_state": {"method": "r²SCAN", "program": "dft", "energy_above_hull_meV_per_atom": 60, "magnetic_order": "none"}, "notes_on_the_results": {"notes": ["By Löwdin's projections, In's p orbital along the axis of Vzz holds 0.71 electrons, and the two across it 0.82 each on average. These counts move charge from anions to cations, so they compare only between sites with like neighbours, and to about 0.03 electron. In our tests an imbalance of under 0.2 electron followed the gradient poorly.", "At Ba and Ag, a coarser mesh of k-points may change the gradient by up to a quarter, or by 0.04 × 10²¹ V/m² where it is small."]}, "run_times": {"this_property": ["r²SCAN single point with electric field gradients, 2 runs (18 atoms): 12 s (200 k-points) and 32 s (490 k-points) on 16 vCPUs.", "r²SCAN single point (18 atoms, 200 k-points): 18 s on 16 vCPUs (Intel Xeon).", "Together these used 17 vCPU-minutes."]}}